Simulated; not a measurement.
{"formula": "BiHgTeI", "space_group": "P3m1", "property": "refractive index and optical absorption", "method": {"name": "r²SCAN with spin–orbit coupling, by independent particles, with the shift that would give HSE06's gap without the coupling, and without excitons, local fields or phonons", "program": "dft", "known_error": "In our tests it missed 15 measured gaps of compounds of Tl, Pb or Bi by 0.4 eV on average, mostly too low, and eight refractive indices were 4% too high."}, "notes": ["Each transition is smeared by 0.1 eV, which limits how well an onset is placed.", "Local fields would lower the index and the absorption most for light polarised perpendicular to its layers. In our tests on four layered semiconductors, that index less the one within the layers was 0.2 to 0.6 too high, so a large birefringence may be half the real one, and a small one many times too small or of the wrong sign.", "The remaining notes are on the crystal's structure and ground state.", "The ground state's two gaps alone don't show whether spin–orbit coupling has inverted the bands.", "Without spin–orbit coupling, the gap in r²SCAN+rVV10 of a compound of Pb, Bi or Po can be far wider than the real one, as it is in PbTe and Bi₂Te₃.", "With spin–orbit coupling a gap in r²SCAN+rVV10 is usually too narrow, unless the bands are inverted, so it needn't be nearer the real one than the gap without."], "values": {"refractive_index_at_long_wavelengths": 3.54, "electronic_permittivity": 12.5, "refractive_index_at_589_nm": 3.92, "refractive_index_at_589_nm_by_polarisation": {"across c": 3.76, "along c": 4.21}, "birefringence_at_long_wavelengths": 0.151, "birefringence_at_589_nm": 0.452, "abbe_number": null, "onset_of_direct_absorption_at_1_per_μm_eV": 0.6, "onset_above_band_gap_eV": 0.08, "onset_of_direct_absorption_at_10_per_μm_eV": 1.44, "direct_absorption_at_589_nm_per_μm": 30, "efficiency_of_an_ideal_solar_cell_0.5_μm_thick_by_direct_absorption_percent": 14.9}, "structure": {"cell": {"a": 4.305, "c": 10.152}, "sites": [["Bi", "1a", 0, 0, 0], ["Hg", "1b", "1/3", "2/3", 0.437], ["Te", "1c", "2/3", "1/3", 0.1714], ["I", "1b", "1/3", "2/3", 0.7913]], "relaxed_in": "r²SCAN+rVV10", "starting_structure": "a calculated one from the Alexandria database"}, "ground_state": {"method": "r²SCAN+rVV10", "program": "dft", "energy_above_hull_meV_per_atom": 107, "magnetic_order": "none"}, "notes_on_the_results": {"notes": ["Every transition is moved up by 0.16 eV, which without the coupling would make the least direct gap 1.58 eV, as in HSE06. The coupling narrows r²SCAN's least direct gap by 1.05 eV, to 0.37 eV, which the shift makes 0.52 eV. It narrows r²SCAN's band gap by 1.06 eV, and the same change turns the 1.58 eV in HSE06 into 0.52 eV.", "Some polarisation reaches 1 per μm at 0.57 eV, and at 1.03 eV all of them do, a spread of 0.46 eV. By axis, it is first reached at 0.57 eV across c and 1.03 eV along c.", "Up to 8 eV, the mean ε₂, smoothed by 0.1 eV, has peaks of 13 at 2.3 eV, 13 at 2.9 eV and 13 at 3.9 eV.", "Light of 589 nm lies above the direct gap, so the index there is the real part of a complex one, which we haven't tested and which can change fast with the wavelength. The mean index doesn't rise from 656 nm to 486, where it is 4.06 and 3.23, so it has no Abbe number.", "Sunlight (AM1.5G) offers 66.2 mA/cm² above the band gap of 0.52 eV, of which a film 500 nm thick on a mirror, with no reflection at its front, absorbs 62.2. With only the radiative loss of a perfect absorber with that gap, a film's efficiency would be 14.9%.", "Without the coupling, by the same functional and shift, absorption would reach 1 per μm at 1.77 eV, which is 0.19 eV above its band gap of 1.58 eV; the spread between polarisations would be 0.16 eV; at 589 nm the absorption would be 5.8 per μm and the index 4.17; a film's efficiency would be 25.5%.", "HSE06's own gap with the coupling is 0.42 eV, where this spectrum takes 0.52."]}, "run_times": {"this_property": ["r²SCAN single point, 2 runs (4 atoms): 7 s (81 k-points) and 10 s (243 k-points) on 4 vCPUs (Intel Xeon).", "r²SCAN single point with band energies, 3 runs (4 atoms, 81 k-points): from 8 s (bands at 4 k-points) to 18 s (bands at 57 k-points) on 4 vCPUs (Intel Xeon), summing to 35 s.", "HSE06 single point with band energies (4 atoms, 144 k-points, bands at 7 k-points): 52 s on 16 vCPUs (Intel Xeon).", "r²SCAN+SOC single point with band energies (4 atoms, 81 k-points, with a search for the band edges over many further k-points): 6 s on 16 vCPUs (Intel Xeon).", "r²SCAN+SOC single point with independent-particle optics (4 atoms, 243 k-points, 15,552-point k-mesh for the optics, 124 bands): 14 min on 16 vCPUs (Intel Xeon).", "r²SCAN single point with independent-particle optics (4 atoms, 243 k-points, 15,552-point k-mesh for the optics, 62 bands): 85 s on 16 vCPUs (AMD EPYC).", "r²SCAN single point with independent-particle optics (4 atoms, 144 k-points, 62 bands, k·p interpolation between the k-points): 23 s on 4 vCPUs (Intel Xeon).", "Together these used 4.4 vCPU-hours."]}}